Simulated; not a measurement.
{"material": "amorphous Ti₀.₆Si₀.₄O₂ on GaN", "family": "amorphous insulators on GaN and silicon carbide", "design": {"channel": "GaN", "host": "Ti", "guest": "Si", "share": 0.4, "nitrogen": 0}, "what": "one cell of amorphous Ti₀.₆Si₀.₄O₂", "formula": "Ti21O70Si14", "method": "Quenched from the melt with the learned potential PET-MAD, which also gave the vibrations, and relaxed with its cell in r²SCAN (our DFT code). The gap with vibrations is from one snapshot, so its difference from the gap at rest is noisy. A gap is at Γ. It passes over one filled level for every 20 anions, and up to as many empty ones that are spread over fewer than ten atoms. The optical permittivity is from r²SCAN in VASP.", "check_against_measurements": {"summary": "Barriers for holes were compared with 18 photoemission values from three groups, mostly of simple oxides on GaN. A change of insulator within one group's values was 0.63 eV off, against 1.03 eV for predicting no change, but among the metal oxides alone it was hardly better than predicting no change. Barriers for electrons failed the same check (1.6 eV off, no better than no change), and oxynitrides, the interface's own dipole and the other properties are unchecked.", "properties": {"barrier for holes": {"bar": "missed, with an error in a change of 0.63 eV, where 0.5 was allowed and predicting no change gives 1.03", "least_change_taken_as_resolved": "0.65 eV"}}, "failed": {"barrier for electrons": "an error in a change of 1.63 eV, against a bar of 0.50 and 1.60 for predicting no change"}}, "known_limit": "Against 12 measured cases on GaN and SiC, ten of this method's conduction edges were within about 0.8 eV, as often high as low. MgO's was about 3 eV too low, and that of an oxide of Al and Ti 1.5 eV too high. So a change in the barrier for electrons between insulators was no better than predicting none.", "caveats": ["By our own rule, a cell is partly crystallised if its cations' strongest Bragg peak is over half a perfect crystal's. Glassy ones have 0.15 to 0.4 of it, and some lie between.", "The hybrid's gaps of these glasses can miss those of real films by about 2 eV either way. Silica's is 9.9 eV against a measured 8.9 (Afanas'ev and Stesmans, 2000), and MgO's barriers on GaN are 2.3 eV for holes and 0.1 for electrons, against a measured 1.2 and 2.8 (Supardan and colleagues, 2019)."], "quench_ps": 14.1, "partly_crystallised": false, "density_g_cm3": 2.758, "optical_permittivity_zz": 3.28, "gap_ev": {"r2scan": 3.515, "hse06": 4.74, "dielectric_dependent_pbe0": 6.063, "dielectric_dependent_pbe0_with_vibrations": 5.854}, "cations": {"Si": {"anions_around": 4.0, "median_bond_angstrom": 1.619}, "Ti": {"anions_around": 5.238, "median_bond_angstrom": 1.877}}, "largest_force_left_ev_angstrom": 0.049, "structure_from_learned_potential": {"lattice_angstrom": [[11.477, 0.0, 0.0], [0.0, 11.477, 0.0], [0.0, 0.0, 11.477]], "sites_fractional": [["O", 0.5189, 0.1211, 0.7808], ["Si", 0.1261, 0.178, 0.8295], ["Ti", 0.0734, 0.6518, 0.7422], ["O", 0.7675, 0.7134, 0.2879], ["Si", 0.5562, 0.1951, 0.6669], ["O", 0.6134, 0.0326, 0.1405], ["O", 0.4685, 0.883, 0.8702], ["Si", 0.8697, 0.1717, 0.3284], ["O", 0.8112, 0.4037, 0.8222], ["O", 0.411, 0.0657, 0.2207], ["Ti", 0.1691, 0.3508, 0.0658], ["O", 0.5785, 0.4916, 0.9316], ["O", 0.4692, 0.8098, 0.5129], ["Ti", 0.4114, 0.0264, 0.8422], ["O", 0.4383, 0.5037, 0.1524], ["O", 0.8313, 0.3443, 0.5983], ["O", 0.9025, 0.2391, 0.9758], ["O", 0.2181, 0.4775, 0.9662], ["O", 0.0399, 0.7373, 0.61], ["Ti", 0.2554, 0.6267, 0.9585], ["O", 0.0042, 0.1551, 0.3629], ["O", 0.3729, 0.9773, 0.6739], ["Ti", 0.1702, 0.6568, 0.2104], ["O", 0.8044, 0.0403, 0.949], ["O", 0.5302, 0.6403, 0.3459], ["O", 0.4162, 0.3454, 0.3522], ["O", 0.018, 0.0889, 0.8535], ["Ti", 0.6739, 0.5851, 0.3172], ["O", 0.5413, 0.2855, 0.0883], ["O", 0.6242, 0.4274, 0.2721], ["O", 0.1828, 0.8071, 0.2545], ["Ti", 0.4566, 0.6858, 0.1903], ["Ti", 0.8576, 0.3864, 0.9731], ["Ti", 0.8734, 0.4093, 0.4613], ["O", 0.0998, 0.6697, 0.0497], ["O", 0.7798, 0.8661, 0.1219], ["O", 0.3133, 0.3024, 0.1306], ["O", 0.1525, 0.9234, 0.6433], ["Ti", 0.6867, 0.7515, 0.0618], ["O", 0.6425, 0.295, 0.7088], ["Ti", 0.9001, 0.747, 0.2139], ["O", 0.8398, 0.1221, 0.2], ["O", 0.9633, 0.6419, 0.8591], ["O", 0.5469, 0.8134, 0.1239], ["O", 0.0956, 0.2641, 0.7229], ["O", 0.3127, 0.6886, 0.105], ["Ti", 0.763, 0.0244, 0.1032], ["Si", 0.5582, 0.3538, 0.3732], ["O", 0.1145, 0.5079, 0.6948], ["O", 0.8651, 0.6712, 0.065], ["Ti", 0.3293, 0.1969, 0.475], ["Si", 0.887, 0.1321, 0.8835], ["O", 0.182, 0.4741, 0.1916], ["O", 0.8402, 0.3085, 0.3445], ["Ti", 0.4243, 0.1828, 0.1087], ["Ti", 0.5908, 0.4399, 0.0829], ["O", 0.5681, 0.4198, 0.4972], ["Si", 0.503, 0.5607, 0.8328], ["O", 0.2349, 0.0844, 0.7931], ["O", 0.0895, 0.2516, 0.1697], ["Ti", 0.5023, 0.9445, 0.5638], ["Ti", 0.1272, 0.378, 0.6112], ["O", 0.5597, 0.673, 0.7647], ["O", 0.3912, 0.5789, 0.5357], ["O", 0.7469, 0.4123, 0.0766], ["Ti", 0.5079, 0.9464, 0.2431], ["Si", 0.1243, 0.8273, 0.5423], ["O", 0.7825, 0.5325, 0.425], ["O", 0.447, 0.2526, 0.6], ["Si", 0.2405, 0.0285, 0.6584], ["O", 0.6245, 0.6128, 0.138], ["O", 0.1917, 0.7013, 0.826], ["Ti", 0.3295, 0.4433, 0.2454], ["Si", 0.6515, 0.1023, 0.4337], ["O", 0.3899, 0.1013, 0.9796], ["Si", 0.9789, 0.6164, 0.9966], ["Si", 0.7817, 0.3078, 0.7231], ["Si", 0.0961, 0.9113, 0.2938], ["O", 0.7902, 0.0984, 0.4211], ["O", 0.6703, 0.7927, 0.9116], ["O", 0.4172, 0.8157, 0.2887], ["O", 0.6014, 0.2188, 0.3744], ["Si", 0.1189, 0.1689, 0.2801], ["O", 0.3067, 0.603, 0.311], ["O", 0.016, 0.6516, 0.2627], ["Ti", 0.4301, 0.4349, 0.5861], ["O", 0.4012, 0.6226, 0.9048], ["O", 0.2169, 0.1333, 0.5707], ["O", 0.4603, 0.4674, 0.7358], ["O", 0.0734, 0.9004, 0.4335], ["Si", 0.5747, 0.8088, 0.8046], ["O", 0.227, 0.2212, 0.3531], ["O", 0.5959, 0.888, 0.6891], ["O", 0.2762, 0.3706, 0.5556], ["O", 0.1642, 0.2488, 0.9425], ["O", 0.0304, 0.4093, 0.4892], ["O", 0.2402, 0.7602, 0.4972], ["O", 0.4064, 0.0646, 0.4707], ["Ti", 0.3737, 0.6993, 0.4392], ["O", 0.8285, 0.1807, 0.7647], ["O", 0.6173, 0.1004, 0.5744], ["O", 0.5931, 0.9802, 0.3881], ["O", 0.9704, 0.8884, 0.2342], ["O", 0.984, 0.4744, 0.0168], ["O", 0.1496, 0.0332, 0.2485]]}, "structure_after_r2scan": {"lattice_angstrom": [[11.749, 0.291, -0.203], [0.291, 11.241, 0.229], [-0.203, 0.229, 11.497]], "sites_fractional": [["O", 0.5182, 0.1059, 0.7784], ["Si", 0.1293, 0.1645, 0.8447], ["Ti", 0.0769, 0.651, 0.7265], ["O", 0.7661, 0.6908, 0.2393], ["Si", 0.5617, 0.1825, 0.6681], ["O", 0.5865, 0.0535, 0.133], ["O", 0.4647, 0.8707, 0.8788], ["Si", 0.8617, 0.1703, 0.339], ["O", 0.7916, 0.4061, 0.8345], ["O", 0.4026, 0.0685, 0.2296], ["Ti", 0.1849, 0.344, 0.0643], ["O", 0.5768, 0.4726, 0.9317], ["O", 0.4741, 0.8054, 0.5149], ["Ti", 0.4104, 0.0197, 0.8447], ["O", 0.439, 0.5017, 0.1479], ["O", 0.8258, 0.3591, 0.6151], ["O", 0.9136, 0.2495, 0.9872], ["O", 0.2127, 0.4728, 0.9569], ["O", 0.0495, 0.7376, 0.5885], ["Ti", 0.2542, 0.6223, 0.9455], ["O", 0.9984, 0.1577, 0.3522], ["O", 0.3683, 0.9655, 0.6788], ["Ti", 0.1759, 0.6616, 0.1926], ["O", 0.8076, 0.0544, 0.968], ["O", 0.5373, 0.6445, 0.3415], ["O", 0.4181, 0.3439, 0.363], ["O", 0.0248, 0.0821, 0.8812], ["Ti", 0.6738, 0.5787, 0.3118], ["O", 0.5474, 0.2851, 0.0933], ["O", 0.6201, 0.4236, 0.2791], ["O", 0.1808, 0.8128, 0.2386], ["Ti", 0.4477, 0.6831, 0.1849], ["Ti", 0.8541, 0.399, 0.982], ["Ti", 0.8708, 0.4103, 0.4758], ["O", 0.1074, 0.6758, 0.0305], ["O", 0.7574, 0.8859, 0.1425], ["O", 0.3251, 0.2989, 0.1352], ["O", 0.1498, 0.9293, 0.6288], ["Ti", 0.6742, 0.7594, 0.0856], ["O", 0.6471, 0.2773, 0.7126], ["Ti", 0.9047, 0.7538, 0.1976], ["O", 0.8133, 0.1352, 0.2116], ["O", 0.9692, 0.6616, 0.8381], ["O", 0.5367, 0.8244, 0.1321], ["O", 0.0962, 0.2546, 0.7351], ["O", 0.3132, 0.6941, 0.0891], ["Ti", 0.7418, 0.0426, 0.1101], ["Si", 0.5592, 0.3487, 0.3816], ["O", 0.1148, 0.4983, 0.6922], ["O", 0.8842, 0.7141, 0.0437], ["Ti", 0.3277, 0.2005, 0.4771], ["Si", 0.8971, 0.1373, 0.9042], ["O", 0.1941, 0.4811, 0.1829], ["O", 0.8286, 0.307, 0.3688], ["Ti", 0.4468, 0.1674, 0.1072], ["Ti", 0.5932, 0.4363, 0.0865], ["O", 0.5715, 0.414, 0.5028], ["Si", 0.5021, 0.5493, 0.8318], ["O", 0.2318, 0.0655, 0.8006], ["O", 0.0901, 0.271, 0.1691], ["Ti", 0.4971, 0.9393, 0.5747], ["Ti", 0.1325, 0.3642, 0.6164], ["O", 0.5628, 0.6643, 0.7775], ["O", 0.3905, 0.5753, 0.5201], ["O", 0.7503, 0.4215, 0.0899], ["Ti", 0.5011, 0.9453, 0.2526], ["Si", 0.1283, 0.8339, 0.5279], ["O", 0.7826, 0.5425, 0.4267], ["O", 0.4537, 0.2467, 0.5969], ["Si", 0.2388, 0.0248, 0.6619], ["O", 0.603, 0.6147, 0.1294], ["O", 0.1948, 0.6985, 0.8073], ["Ti", 0.3376, 0.4402, 0.2398], ["Si", 0.658, 0.0887, 0.44], ["O", 0.3966, 0.1004, 0.977], ["Si", 0.983, 0.6381, 0.9776], ["Si", 0.7783, 0.3089, 0.7354], ["Si", 0.0919, 0.9174, 0.2764], ["O", 0.7951, 0.0854, 0.432], ["O", 0.6674, 0.7876, 0.9286], ["O", 0.4089, 0.8209, 0.2888], ["O", 0.6045, 0.2108, 0.3788], ["Si", 0.1129, 0.1764, 0.2776], ["O", 0.3188, 0.6119, 0.2958], ["O", 0.0236, 0.6564, 0.2435], ["Ti", 0.431, 0.4302, 0.5816], ["O", 0.3963, 0.6066, 0.8968], ["O", 0.2242, 0.1441, 0.5816], ["O", 0.4636, 0.4626, 0.7301], ["O", 0.0708, 0.9058, 0.4155], ["Si", 0.5747, 0.7997, 0.8183], ["O", 0.2188, 0.2188, 0.3578], ["O", 0.5923, 0.8809, 0.7018], ["O", 0.2772, 0.3687, 0.5568], ["O", 0.1794, 0.2322, 0.9526], ["O", 0.0259, 0.3943, 0.4985], ["O", 0.2471, 0.7725, 0.4873], ["O", 0.4065, 0.0607, 0.4775], ["Ti", 0.3776, 0.7097, 0.4305], ["O", 0.8442, 0.1842, 0.7779], ["O", 0.6206, 0.0846, 0.5783], ["O", 0.5994, 0.9732, 0.3867], ["O", 0.968, 0.8984, 0.2152], ["O", 0.9713, 0.4964, 0.0062], ["O", 0.1426, 0.0422, 0.2356]]}, "run_times": ["r²SCAN and HSE06 on the channel's crystal in our DFT code (4 atoms): 11 s on 16 vCPUs (Intel Xeon).", "melt, quench and vibrations of the glass with PET-MAD, 6 runs (105 atoms): 3,016 to 3,149 s each on 4 vCPUs (AMD EPYC).", "r²SCAN relaxation of the glass in our DFT code, 6 runs (105 atoms): 225 to 812 s each on 16 vCPUs (AMD EPYC, Intel Xeon).", "levels of the glass in our DFT code, once with HSE06 and twice with dielectric-dependent PBE0, 6 runs (105 atoms): 251 to 456 s each on 16 vCPUs (AMD EPYC, Intel Xeon).", "melt and quench of the insulator on the channel with PET-MAD, 10 runs (291 atoms): 1,363 to 3,841 s each on 16 vCPUs (AMD EPYC).", "r²SCAN relaxation of the stack in our DFT code, 10 runs (381 atoms): 324 to 1,009 s each on 16 vCPUs (AMD EPYC, Intel Xeon)."]}